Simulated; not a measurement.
{"formula": "NaInCr4S8", "space_group": "F-43m", "property": "band gap", "method": {"name": "HSE06, without phonons or spin–orbit coupling", "program": "dft", "known_error": "In our tests on 44 magnetic insulators of 3d metals, HSE06 missed the measured gap, mostly an edge of absorption, by 0.7 eV on average, and was usually too wide."}, "notes": ["The least direct gap is taken within one spin.", "HSE06 can open a false gap in a magnetic chalcogenide, pnictide or intermetallic compound of V, Cr, Fe, Co or Ni that is really a metal, or make a real gap far too wide: in one of our tests three times the measured one.", "HSE06 with spin–orbit coupling isn't set up here for magnets.", "Spin–orbit coupling, which is left out, may change this gap.", "The remaining notes are on the crystal's structure and ground state.", "r²SCAN can choose the wrong magnetic order, or give one to a crystal that really has none."], "caution": "The crystal's structure or ground state is in some doubt; see the notes after the results.", "values": {"band_gap_eV": 1.75, "gap_type": "between opposite spins", "valence_top_at": "Γ", "conduction_bottom_at": "Γ", "least_direct_gap_eV": 1.9, "least_direct_gap_at": "Γ", "band_gap_with_spin_orbit_eV": null}, "structure": {"cell": {"a": 10.338}, "sites": [["Na", "4a", 0, 0, 0], ["In", "4c", 0.25, 0.25, 0.25], ["Cr", "16e", 0.6296, 0.6296, 0.6296], ["S", "16e", 0.3889, 0.3889, 0.3889], ["S", "16e", 0.8579, 0.8579, 0.8579]], "relaxed_in": "r²SCAN", "starting_structure": "a calculated one, made by putting other elements into a structure from the Materials Project or the Crystallography Open Database and relaxing it with the learned potential PET-OMat"}, "ground_state": {"method": "r²SCAN", "program": "dft", "energy_above_hull_meV_per_atom": 8, "band_gap_eV": 1.09, "magnetic_order": "ferromagnetic"}, "notes_on_the_results": {"notes": ["The valence top is in the majority spin, and the conduction bottom in the other.", "The remaining notes are on the crystal's structure and ground state.", "The gap depends on the magnetic order: on the k-points of the final runs in r²SCAN, an order with opposed spins at +4.8 meV per Cr has a gap about 0.6 eV wider than the given order's."]}, "run_times": {"this_property": ["HSE06 single point with band energies (14 atoms, 3×3×3 k-mesh, bands at 4 k-points, spin-polarised): 42 s on 16 vCPUs (Intel Xeon)."]}}